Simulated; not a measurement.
{"formula": "K2Y2ZrS6", "space_group": "C2/m", "property": "spin–orbit splittings at the band edges", "method": {"name": "r²SCAN with spin–orbit coupling", "program": "dft", "known_error": "In our tests on 11 semiconductors with no atom heavier than tellurium, r²SCAN's split-off energies were typically 5% under the measured ones (in Carrier and Wei, arXiv:cond-mat/0403409), while its gaps are usually too narrow, and its spin splittings have had only one test against measurement (Sakano et al., arXiv:1205.3005)."}, "notes": ["The bands, and so the gap, were made self-consistent with spin–orbit coupling, with no atom moved.", "The crystal has an inversion, which with time reversal keeps every level twofold, so no band's spins are split.", "Coordinates of k are in the reciprocal axes of the conventional cell.", "The remaining notes are on the crystal's structure and ground state.", "The gap in r²SCAN+rVV10 is typically 20 to 30% too narrow, by our tests."], "values": {"r²SCAN_gap_without_the_coupling_eV": 2.27, "r²SCAN_gap_with_the_coupling_eV": 2.24, "valence_top_at": "Γ", "conduction_bottom_at": "zone-boundary point k = (0, 1, 0)", "valence_spin_splitting_meV": 0, "valence_spin_splitting_coefficient_α_eV_Å": 0, "conduction_spin_splitting_meV": 0, "conduction_spin_splitting_coefficient_α_eV_Å": 0}, "structure": {"cell": {"a": 6.783, "b": 11.664, "c": 7.738, "beta": 107.35}, "sites": [["K", "4g", 0, 0.17, 0], ["Y", "4h", 0, 0.3337, 0.5], ["Zr", "2c", 0, 0, 0.5], ["S", "4i", 0.2483, 0, 0.3029], ["S", "8j", 0.2263, 0.1589, 0.698]], "relaxed_in": "r²SCAN+rVV10", "starting_structure": "a calculated one from the Alexandria database"}, "ground_state": {"method": "r²SCAN+rVV10", "program": "dft", "energy_above_hull_meV_per_atom": 0, "magnetic_order": "none"}, "notes_on_the_results": {"notes": ["Without the coupling, neither edge is a threefold level that lies clear of the other bands, so no split-off energy is given."]}, "run_times": {"this_property": ["r²SCAN single point, 2 runs (11 atoms): 6 s (32 k-points) and 16 s (180 k-points) on 4 vCPUs (Intel Xeon).", "r²SCAN single point with band energies (11 atoms, 32 k-points, bands at 76 k-points): 21 s on 16 vCPUs (Intel Xeon).", "r²SCAN single point with band energies (11 atoms, 32 k-points, bands at 10 k-points): 11 s on 4 vCPUs (Intel Xeon).", "r²SCAN+SOC single point with band energies (11 atoms, 32 k-points, with a search for the band edges over many further k-points): 14 s on 16 vCPUs (Intel Xeon).", "Together these used 12 vCPU-minutes."]}}